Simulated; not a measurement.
{"formula": "Y6PdSe3S2", "space_group": "C2/m", "property": "optical response and colour of a metal", "method": {"name": "r²SCAN", "program": "dft", "known_error": "In our tests on 21 metals, its reflectance near 633 nm missed the measured one by 4 percentage points in the median, but by 19 to 28 in copper, TiN and AuAl₂, and in an earlier test by 38 in VN."}, "notes": ["The spectrum is that of independent particles, without local fields or spin–orbit coupling. The free electrons' damping isn't calculated, but taken as 0.1 eV. The transitions between bands are smeared by 0.1 eV, and their lifetimes, which would smooth peaks and dips, are left out.", "A reflectance is a flat surface's at normal incidence, and the colour is that of its mirror reflection in daylight. They and ε are means over polarisations. The film is free-standing and has that mean ε, and the sunlight is AM1.5G. The sphere is far smaller than the wavelength, and a value for a range is a mean over photon energy.", "The lowest plasmon is taken as the first energy at which ε₁ rises through zero with an ε₂ under 2, or under 5 if that zero is sharp. The strongest peak of energy loss can lie far higher. Over 8 eV ε₁ often grazes zero, so the plasmon can be many eV wide, and another zero could have counted. Its energy hasn't been tested against measurement."], "structure": {"cell": {"a": 17.702, "b": 3.974, "c": 8.148, "beta": 103.7}, "sites": [["Y", "4i", 0.1652, 0, 0.0951], ["Y", "4i", 0.1704, 0, 0.5724], ["Y", "4i", 0.4966, 0, 0.7606], ["Pd", "2a", 0, 0, 0], ["Se", "2c", 0, 0, 0.5], ["Se", "4i", 0.3316, 0, 0.169], ["S", "4i", 0.3311, 0, 0.6633]], "relaxed_in": "r²SCAN", "starting_structure": "a calculated one from the Alexandria database"}, "values": {"unscreened_plasma_energy_of_free_electrons_eV": 2.6, "least_unscreened_plasma_energy_over_polarisations_eV": 1.97, "polarisation_of_plasmon_and_onset": "in the direction in which the crystal conducts best", "lowest_plasmon_eV": 16.56, "interband_onset_eV": null, "reflectance_percent": {"450 nm": 19, "550 nm": 36, "633 nm": 53, "650 nm": 56}, "permittivity_at_633_nm": {"ε1": -4.3, "ε2": 6.0}, "interband_ε2": {"0.5 eV": 64, "0.75 eV": 37, "1 eV": 25, "1.25 eV": 20, "1.5 eV": 10, "2 eV": 5.6, "3 eV": 3.8, "5 eV": 5.8}, "plasmonic_quality_−ε1/ε2_at_633_nm": 0.71, "colour_CIELAB": {"L*": 69, "a*": 7, "b*": 26, "C*": 27}, "sunlight_absorbed_by_an_opaque_piece_percent": 47, "daylight_through_a_10_nm_film_percent": 61, "width_of_hyperbolic_range_eV": 0.0, "absorption_of_a_small_sphere_in_water_um2_per_um3": {"400 to 700 nm": 33, "700 to 1350 nm": 9.2}, "mean_interband_ε2_from_800_to_2500_nm": 29}, "ground_state": {"method": "r²SCAN", "program": "dft", "energy_above_hull_meV_per_atom": 17, "magnetic_order": "none"}, "notes_on_the_results": {"notes": ["The free electrons' plasma energy is 2.60 eV (3.0 along b, 2.7 perpendicular to the ab plane and 2.0 along a). The plasmon is given for light polarised in the direction in which the crystal conducts best. That polarisation's ε₁ first rises through zero at 2.43 eV, but with an ε₂ of 4.2 that is too damped to count as a plasmon. With such a loss a zero counts only if its width is under a fifth of its energy, and this one's width is more than that energy. The lowest zero that is sharp, or has little loss, is the plasmon at 16.56 eV.", "Up to 8 eV, the mean ε₂ of the transitions between bands has a local peak of 7.5 at 6.5 eV. For light polarised in the direction in which the crystal conducts best, the ε₂ of the transitions between bands is already over 1 at 0.3 eV, the lowest energy that is looked at, so no onset is given. A clear window, in which it stays under 1 just above the plasmon, is looked for only where the plasmon lies under 5 eV.", "At 633 nm, by axis, ε is −6.1 + 7.6i at 33° from a, −4.2 + 5.7i at 20° from c and −2.6 + 4.9i along b. Depending on the polarisation, the reflectance runs from 46 to 60%, a contrast of 14 points.", "Between 0.5 and 5 eV, a small sphere of it in water absorbs with its most prominent peak at 2.16 eV, where its cross-section for each volume is 43 μm² per μm³ and ε is −3.0 + 5.2i for the polarisation that absorbs most. The sphere's plasmon needs ε₁ near −3.5 and a small ε₂.", "From 6.88 eV to 7.74 eV, ε₁ is negative for one polarisation and positive for another, and that is the widest of several such stretches. But to count as hyperbolic it has to be larger in size than ε₂ in both, and no such range is 0.05 eV wide. Within that stretch it comes nearest at 7.07 eV, where ε is −0.49 + 6.8i along b and 0.53 + 7.3i perpendicular to the ab plane."]}, "run_times": {"this_property": ["r²SCAN single point with independent-particle optics (12 atoms, 240 k-points, 120-point k-mesh for the optics, 186 bands, k·p interpolation between the k-points): 57 s on 16 vCPUs (AMD EPYC)."]}}